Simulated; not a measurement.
{"formula": "K2PdI4", "space_group": "I4/mmm", "property": "electric field gradients and quadrupole couplings", "method": {"name": "r²SCAN+rVV10", "program": "dft", "known_error": "In our tests on 74 crystals, 83 quadrupole couplings of various elements lay typically 10% from the measured ones, and within 25% four times in five, though small ones can be far off."}, "notes": ["The gradients are for atoms at rest. Vzz is the tensor's principal value of largest size. A coupling is the size of eQVzz/h, for the isotope's tabulated quadrupole moment Q (Stone, IAEA, INDC(NDS)-0833, 2021).", "Spin–orbit coupling is left out, which can move the gradients at and beside I. In our tests it moved some heavy elements' by next to nothing, and Bi's in Bi₂Se₃ by over half."], "caution": "The crystal's structure or ground state is in some doubt; see the notes after the results.", "values": {"sites": {"K": {"Vzz_1e21_V_per_m2": -0.24, "asymmetry": 0.0, "isotope": "39K", "quadrupole_coupling_size_MHz": 0.345, "highest_NQR_line_MHz": 0.173}, "Pd": {"Vzz_1e21_V_per_m2": null}, "I": {"Vzz_1e21_V_per_m2": 52.3, "asymmetry": 0.11, "Vzz_axis": "at right angles to c (towards a neighbouring Pd)", "isotope": "127I", "quadrupole_coupling_size_MHz": 871, "highest_NQR_line_MHz": 261}}}, "structure": {"cell": {"a": 7.931, "c": 9.017}, "sites": [["K", "4d", 0, 0.5, 0.25], ["Pd", "2a", 0, 0, 0], ["I", "8h", 0.2352, 0.2352, 0]], "relaxed_in": "r²SCAN+rVV10", "starting_structure": "a calculated one from the Alexandria database"}, "ground_state": {"method": "r²SCAN+rVV10", "program": "dft", "energy_above_hull_meV_per_atom": 37, "magnetic_order": "none"}, "notes_on_the_results": {"notes": ["In 10²¹ V/m², Vzz comes out as −14.8 (asymmetry 0.00) at Pd. That isn't given as a value, since it's what is left of large parts that cancel, on which our codes have disagreed.", "Among the atoms of I, Vzz lies along 2 different directions.", "By Löwdin's projections, I's p orbital along the axis of Vzz holds 1.57 electrons, and the two across it 1.93 each on average. These counts move charge from anions to cations, so they compare only between sites with like neighbours, and to about 0.03 electron. In our tests such counts followed large changes of a gradient, but not always those of about 10%.", "The remaining notes are on the crystal's structure and ground state.", "In our tests on compounds of Rh, Ir, Pd, Pt or Au with oxygen or a halogen, so narrow a gap in r²SCAN+rVV10 was typically 45 to 65% narrower than HSE06's, which may itself be too wide."]}, "run_times": {"this_property": ["r²SCAN+rVV10 single point with electric field gradients (7 atoms, 128 k-points): 24 s on 4 vCPUs (Intel Xeon).", "r²SCAN+rVV10 single point (7 atoms, 128 k-points): 20 s on 4 vCPUs (Intel Xeon).", "Together these used 2.9 vCPU-minutes."]}}